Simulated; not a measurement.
{"formula": "UN2", "space_group": "Fm-3m", "property": "large polarons", "method": {"name": "r²SCAN, by Fröhlich's model and Feynman's solution of it, from the band masses, the Born charges and the vibrations at Γ", "program": "dft", "known_error": "In our tests on six simple semiconductors and halides, the electrons' coupling lay within 20% of the value that follows from measurements in five (listed by Devreese, arXiv:cond-mat/0004497) and was half of it in CuCl (whose measured phonon we took from memory), and holes, edges of d or f bands and compounds of Pb, Bi or Po weren't tested."}, "notes": ["Spin–orbit coupling is left out. Where an edge is made of the levels of U, other than s levels, it can change that carrier's mass severalfold, and the other values change with the mass.", "Masses are in electron masses, at the polar phonons' energy from each band edge, and α is the Fröhlich coupling. The model leaves out short-range forces, which can trap a carrier whatever its α.", "Here k is in the reciprocal vectors of the cell that is given.", "The remaining notes are on the crystal's structure and ground state.", "In our tests against measurement, r²SCAN bound U₂N₃ too strongly, by 0.12 to 0.15 eV per atom, though it had UN's formation energy right."], "caution": "Some of these results are doubtful; see the notes after them.", "structure": {"cell": {"a": 5.264}, "sites": [["U", "4a", 0, 0, 0], ["N", "8c", 0.25, 0.25, 0.25]], "relaxed_in": "r²SCAN", "starting_structure": "a measured one from the Crystallography Open Database"}, "values": {"electron_frohlich_coupling": 0.592, "electron_polaron_binding_meV": 43, "electron_polaron_mass_m_e": 1.0, "hole_frohlich_coupling": 0.509, "hole_polaron_binding_meV": 37, "hole_polaron_mass_m_e": 1.1, "mean_longitudinal_polar_phonon_meV": 73}, "ground_state": {"method": "r²SCAN", "program": "dft", "energy_above_hull_meV_per_atom": 0, "magnetic_order": "none"}, "notes_on_the_results": {"notes": ["ε∞ is 19.00 and ε₀ is 65.5, and 1/ε∞ − 1/ε₀, as a mean over directions, is 0.0374. The longitudinal polar modes that screen most lie at about 73 meV.", "Electrons, at L: the conductivity mass is 0.86, and α uses ⟨√m⟩² = 1.3. Summed over the polar modes, α is 0.59, and with a mean phonon of 73 meV the length √(ħ/2mω) is 6.2 Å. The polaron is bound by 43.5 meV, and its mass is 1.0. With the band's anisotropy, the coupling is taken to add to the polaron's mass as α = 0.92 would in a round band. By direction and band, the masses run from about 0.32 to 4.1 or more, so one mass stands for them only roughly.", "Holes, at a point near k = (0.64, 0.64, 0): the conductivity mass is 0.98, and α uses ⟨√m⟩² = 0.99. Summed over the polar modes, α is 0.51, and with a mean phonon of 73 meV the length √(ħ/2mω) is 7.3 Å. The polaron is bound by 37.4 meV, and its mass is 1.1.", "With so narrow a calculated gap, ε∞ and a light band's mass can be far off, and the polarons' values with them.", "The remaining notes are on the crystal's structure and ground state.", "At its size, the gap in r²SCAN is typically 20 to 40% too narrow, by our tests, and can be under half the real one."]}, "run_times": {"this_property": ["r²SCAN DFPT Γ-point phonons, permittivity and Born charges with their ground state (3 atoms, 9×9×9 k-mesh, 10×10×10 k-mesh for the field's response in a reduced basis, 14×14×14 k-mesh for the sum of the electric susceptibility): 53 s on 4 vCPUs (AMD EPYC).", "r²SCAN single point with band energies, 3 runs (3 atoms, 9×9×9 k-mesh): from 5 s (bands at 35 k-points) to 6 s (bands at 204 k-points) on 4 vCPUs (AMD EPYC), summing to 16 s.", "Together these used 4.6 vCPU-minutes."]}}